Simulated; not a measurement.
{"formula": "La3Ag3In8", "space_group": "Immm", "property": "Bader charges", "method": {"name": "r²SCAN, with Bader's analysis of the density", "program": "our DFT code", "known_error": "In our tests on over 100 crystals, our DFT code's and VASP's mean charges of an element differed by 0.01 e in the median, and by about 0.3 e at most, in perchlorates, where our DFT code's match a calculation with all the electrons."}, "notes": ["Sites are numbered by element in the order of the structure's list, and are given only where an element's atoms differ by 0.05 e or more.", "A Bader charge is not an oxidation state: in a salt it's usually smaller, and in an alloy it also counts how the atoms share the space.", "Our own script averages the atoms' charges, and gives any maximum of the density on a bond between two like atoms of a non-metal or metalloid to those atoms.", "Electrons between the atoms, as in an electride, count as an atom's unless the density has a maximum there."], "values": {"mean_charges_e": {"La": 1.38, "Ag": -0.38, "In": -0.37}, "charges_of_unlike_sites_e": {"La1": 1.33, "La2": 1.4, "In1": -0.29, "In2": -0.46}, "mean_basin_volumes_Å3": {"La": 24.9, "Ag": 21.6, "In": 26.4}}, "structure": {"cell": {"a": 4.853, "b": 10.309, "c": 14.01}, "sites": [["La", "2a", 0, 0, 0], ["La", "4i", 0, 0, 0.2956], ["Ag", "2d", 0.5, 0, 0.5], ["Ag", "4h", 0, 0.1647, 0.5], ["In", "8l", 0, 0.2918, 0.1356], ["In", "8l", 0, 0.3615, 0.3498]], "relaxed_in": "r²SCAN", "starting_structure": "a calculated one from the Alexandria database"}, "ground_state": {"method": "r²SCAN", "program": "our DFT code", "energy_above_hull_meV_per_atom": 1, "magnetic_order": "none"}, "run_times": {"this_property": ["Our DFT code, r²SCAN single point with Bader charges (14 atoms, 288 k-points): 15 s on 16 vCPUs (AMD EPYC)."]}}